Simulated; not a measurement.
{"formula": "LiSr2La2RuO8", "space_group": "Imm2", "property": "Mössbauer parameters", "of": {"nucleus": "99Ru"}, "method": {"name": "r²SCAN", "program": "dft", "known_error": "In our tests its isomer shifts missed 11 measured ones by 0.06 mm/s on average, of a range of 1.9."}, "notes": ["The parameters are for atoms at rest. Velocities are for the γ ray of 89.4 keV. The coupling is eQVzz, for the excited level's tabulated quadrupole moment Q of +231 mb (Stone, IAEA, INDC(NDS)-0833, 2021). A site's number counts its element's sites in the structure's order.", "The hyperfine field rests on the calculated magnetic order, leaves out its orbital and dipolar parts, which can be as large, and isn't given as a value. In our tests on two oxides, with parallel spins, it was 0.9 and 2.9 times the measured one.", "The isomer shift is against Ru metal, from the density at the nucleus by a straight line that is fitted to the measured shifts of 11 sites. Four of those are complex ions, which we calculated in salts of our own choice. We haven't compared this nucleus's calculated couplings with measured ones.", "The gradients are those of the magnetic state, whose order, uneven filling of the orbitals or slight distortion can give a site a gradient or an asymmetry that the structure's symmetry forbids.", "The gradient at Ru depends on how its open d shell is filled, which spin–orbit coupling, left out here, can change. In our tests on four salts of Fe with nearly degenerate d orbitals, the splittings were mostly 1.6 to 3 times too large.", "The remaining notes are on the crystal's structure and ground state.", "r²SCAN can choose the wrong magnetic order, or give one to a crystal that really has none."], "caution": "The crystal's structure or ground state is in some doubt; see the notes after the results.", "structure": {"cell": {"a": 5.438, "b": 5.456, "c": 25.491}, "sites": [["Li", "2a", 0, 0, 0], ["Li", "2b", 0, 0.5, 0.2403], ["Sr", "2a", 0, 0, 0.1713], ["Sr", "2a", 0, 0, 0.3119], ["Sr", "2b", 0, 0.5, 0.5634], ["Sr", "2b", 0, 0.5, 0.9222], ["La", "2a", 0, 0, 0.6732], ["La", "2a", 0, 0, 0.8136], ["La", "2b", 0, 0.5, 0.0625], ["La", "2b", 0, 0.5, 0.4235], ["Ru", "2a", 0, 0, 0.4922], ["Ru", "2b", 0, 0.5, 0.742], ["O", "2a", 0, 0, 0.0788], ["O", "2a", 0, 0, 0.4134], ["O", "2a", 0, 0, 0.575], ["O", "2a", 0, 0, 0.9003], ["O", "2b", 0, 0.5, 0.1514], ["O", "2b", 0, 0.5, 0.3348], ["O", "2b", 0, 0.5, 0.6632], ["O", "2b", 0, 0.5, 0.8212], ["O", "8e", 0.2424, 0.2464, 0.7417], ["O", "8e", 0.2471, 0.2468, 0.4923]], "relaxed_in": "r²SCAN", "starting_structure": "a calculated one from the Open Quantum Materials Database"}, "values": {"sites": {"Ru1": {"isomer_shift_mm_per_s": 0.07, "quadrupole_coupling_mm_per_s": 1.4, "Vzz_1e21_V_per_m2": 18.0, "asymmetry": 0.01, "Vzz_axis": "along c (towards a neighbouring O)", "contact_hyperfine_field_T": null}, "Ru2": {"isomer_shift_mm_per_s": 0.11, "quadrupole_coupling_mm_per_s": 0.92, "Vzz_1e21_V_per_m2": 11.9, "asymmetry": 0.23, "Vzz_axis": "along c (towards a neighbouring O)", "contact_hyperfine_field_T": null}}, "mean_isomer_shift_mm_per_s": 0.09}, "ground_state": {"method": "r²SCAN", "program": "dft", "energy_above_hull_meV_per_atom": 23, "magnetic_order": "antiferromagnetic"}, "notes_on_the_results": {"notes": ["At Ru1 the calculation gives a contact hyperfine field of size 46.5 T.", "At Ru2 the calculation gives a contact hyperfine field of size 47.3 T.", "By Löwdin's projections, Ru1's d orbitals hold 6.05 electrons, and dxy + dx²−y² − (dxz + dyz)/2 − dz² is +0.02, with z along the axis of Vzz; Ru2's d orbitals hold 6.02 electrons, and dxy + dx²−y² − (dxz + dyz)/2 − dz² is +0.02, with z along the axis of Vzz. These counts move charge from anions to cations, so they compare only between sites with like neighbours, and to about 0.03 electron. A positive imbalance makes Vzz more positive, but uneven p orbitals, which aren't counted, often outweigh it.", "The remaining notes are on the crystal's structure and ground state.", "Another structure of this formula, one from the Materials Project in space group P1, lies 14 meV per atom below the crystal.", "Without a U, the gap in r²SCAN of a compound with moments on an open d shell can be several times too narrow.", "The ground state leaves out spin–orbit coupling, which is strong on Ru, and can change or remove the moments, and with them the order and any gap."]}, "run_times": {"this_property": ["r²SCAN single point with electric field gradients (56 atoms, 64 k-points, spin-polarised): 5.6 min on 16 vCPUs (Intel Xeon).", "r²SCAN single point (56 atoms, 64 k-points, spin-polarised): 4.5 min on 16 vCPUs (Intel Xeon).", "Together these used 2.7 vCPU-hours."]}}